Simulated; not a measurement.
{"formula": "Y3Mg2TiS8", "space_group": "R-3m", "property": "lattice thermal conductivity", "of": {"temperature_K": 600}, "method": {"name": "the phonons' Boltzmann equation with three-phonon, four-phonon and isotope scattering but none by spins, and wave-like tunnelling between branches, on forces from r²SCAN", "program": "The DFT code, phono3py 4.13 and FourPhonon 1.3, with our own scripts for the force constants", "known_error": "In our test of r²SCAN near 300 K on 44 crystals that are bonded in three dimensions, it lay typically 13% above single crystals' measured values and 50% above polycrystals', and one in ten was off by a factor of 2. None of those was a metal or a magnet, or held hydrogen."}, "notes": ["The crystal is taken as perfectly ordered, and any mixing of its elements on one kind of site, as in a solid solution, would usually lower the conductivity, and greatly if their masses differ widely.", "The conductivity is a mean over directions, for the perfect lattice as it is at 0 K, whether or not that survives to this temperature.", "The force constants were fitted to the forces in 86 randomly displaced supercells, with Born charges found by perturbation theory with PBEsol+U, on the crystal as relaxed in that, with a U of 4 eV on Ti.", "The forces are those of the ferromagnetic state that was calculated, at 0 K. Heat that the spins carry is left out, and so is their scattering of phonons. That scattering would lower the lattice's part, above all where the spins are disordered. In our test at 300 K, MnF₂, MnO and MnTe, and NiO and Fe₂O₃ with a U, came out at 0.7 to 1.4 times their measured conductivities, but Cr₂O₃ at 3.4 times.", "The strongest bonds set the cubic forces' share, which says little of a loosely held atom.", "The carriers' medians are weighted by the heat that each mode carries, and that of the free path needn't be the product of the other two. These medians follow whichever modes still carry the heat, so more scattering can raise them.", "Branches are counted from the lowest at each wavevector.", "The phonons' mesh has 729 wavevectors, and a listed mode's share of the heat is that of all its equivalent wavevectors together. The modes nearest Γ also stand for the longer waves that the mesh misses, so their shares, and those of the lowest frequencies, depend on the mesh.", "Tunnelling between branches is in the conductivity, and is left out of the shares of the heat and of the medians.", "An element's sites are numbered in the order in which the structure lists them.", "The heat capacity and the diffusivity too are the vibrations' alone.", "Wavevectors q are in the reciprocal axes of the conventional cell.", "The remaining notes are on the crystal's structure and ground state.", "r²SCAN can choose the wrong magnetic order, or give one to a crystal that really has none."], "caution": "The crystal's structure or ground state is in some doubt; see the notes after the results.", "values": {"conductivity_W_per_m_K": 3.4, "conductivity_by_axis_W_per_m_K": {"a": 3.4, "b": 3.4, "c": 3.3}, "isotopically_pure_conductivity_W_per_m_K": 3.4, "conductivity_in_100_nm_grains_W_per_m_K": 2.2, "conductivity_by_axis_within_one_100_nm_grain_W_per_m_K": {"a": 2.3, "b": 2.3, "c": 2.1}, "frequency_below_which_heat_is_carried_in_100_nm_grains_cm-1": {"50%": 58, "90%": 151}, "percent_of_heat_by_the_lowest_three_branches_in_100_nm_grains": 69, "lattice_thermal_diffusivity_mm2_per_s": 2.0, "isochoric_heat_capacity_MJ_per_m3_K": 1.72, "heat_carriers": {"median_free_path_nm": 52, "median_speed_km_per_s": 2.8, "median_lifetime_ps": 15, "percent_of_heat_capacity_that_carries_half_the_heat": 0.58}, "frequency_below_which_heat_is_carried_cm-1": {"50%": 44, "90%": 112}, "percent_of_heat_by_frequency_cm-1": {"0 to 20": 11, "20 to 40": 31, "40 to 60": 26, "60 to 80": 14, "80 to 100": 6, "100 to 120": 3, "120 to 140": 2, "140 to 160": 1, "160 to 180": 1, "over 180": 5}, "percent_of_heat_by_branch": {"1": 23, "2": 36, "3": 21, "4": 3, "5": 1, "6": 6, "7 to 42": 11}, "modes_that_carry_the_most_heat": [{"branch": 3, "at": "q = (1/9, 0, 0)", "equivalent_wavevectors": 6, "frequency_cm-1": 32, "speed_km_per_s": 5.9, "lifetime_ps": 34, "percent_of_heat": 6.6}, {"branch": 2, "at": "q = (1/9, 0, 0)", "equivalent_wavevectors": 6, "frequency_cm-1": 16, "speed_km_per_s": 3.0, "lifetime_ps": 100, "percent_of_heat": 5.1}, {"branch": 1, "at": "q = (1/9, 0, 0)", "equivalent_wavevectors": 6, "frequency_cm-1": 15, "speed_km_per_s": 2.8, "lifetime_ps": 70, "percent_of_heat": 3.1}, {"branch": 2, "at": "q = (1/9, 0, 1/3)", "equivalent_wavevectors": 6, "frequency_cm-1": 26, "speed_km_per_s": 3.2, "lifetime_ps": 51, "percent_of_heat": 2.9}, {"branch": 1, "at": "q = (0, 1/9, 1/3)", "equivalent_wavevectors": 6, "frequency_cm-1": 25, "speed_km_per_s": 3.0, "lifetime_ps": 58, "percent_of_heat": 2.8}, {"branch": 2, "at": "q = (0, 1/9, 1/3)", "equivalent_wavevectors": 6, "frequency_cm-1": 26, "speed_km_per_s": 3.2, "lifetime_ps": 51, "percent_of_heat": 2.8}, {"branch": 3, "at": "q = (0, 0, 1/3)", "equivalent_wavevectors": 2, "frequency_cm-1": 36, "speed_km_per_s": 5.9, "lifetime_ps": 33, "percent_of_heat": 2.8}, {"branch": 3, "at": "q = (1/9, 0, 1/3)", "equivalent_wavevectors": 6, "frequency_cm-1": 47, "speed_km_per_s": 5.4, "lifetime_ps": 17, "percent_of_heat": 2.8}], "heat_capacity_weighted_anharmonic_linewidth_percent_of_frequency": 3.1, "cubic_forces_at_classical_thermal_displacements_percent_of_harmonic": 27, "four_phonon_percent_of_heat_carrying_phonons_scattering": 12, "tunnelling_percent_of_conductivity": 9}, "structure": {"cell": {"a": 7.798, "c": 18.72}, "sites": [["Y", "9d", 0.5, 0, 0.5], ["Mg", "6c", 0, 0, 0.3752], ["Ti", "3a", 0, 0, 0], ["S", "6c", 0, 0, 0.2456], ["S", "18h", 0.1555, 0.8445, 0.0785]], "relaxed_in": "r²SCAN", "starting_structure": "a calculated one from the Materials Project"}, "ground_state": {"method": "r²SCAN", "program": "dft", "energy_above_hull_meV_per_atom": 47, "magnetic_order": "ferromagnetic", "kind_of_order_is_decided_in_this_method": false}, "notes_on_the_results": {"notes": ["The conductivity would be 13% higher without four-phonon scattering, and unchanged in the relaxation-time approximation.", "Our own correction for the longest sound waves, which phono3py's mesh samples poorly, gives 13% of the conductivity.", "The grains' walls are taken to scatter every phonon. The conductivity in grains includes 0.32 W/(m K) of tunnelling, which was calculated again with the walls' scattering added to the modes' widths. The values by axis within one grain include tunnelling.", "Tunnelling isn't calculated again for the mean values without four-phonon scattering and with one isotope of each element, but is held at 0.32 W/(m K).", "By the fitted force constants, the lowest optical mode at Γ is 66 cm⁻¹, moving the atoms mostly perpendicular to c, with 78% of its kinetic energy on Y and 22% on S (22% on S2); and the lowest mode of the waves that double the cell, at q = (0, 0, 3/2), is 52 cm⁻¹, moving the atoms mostly perpendicular to c, with 63% of its kinetic energy on Y and 34% on S (17% on S2 and 17% on S1). A mode can be low because its atoms are heavy, so these shares needn't show which atom is held most loosely.", "A separate calculation of its harmonic spectrum, by frozen waves, found no imaginary mode at its own wavevectors.", "The remaining notes are on the crystal's structure and ground state.", "The magnetic order is undecided, since the lowest states are too close to rank with confidence.", "The gap depends on the order: in r²SCAN and on the same k-points, another state, with opposed spins and no net moment, has a gap that is 0.11 eV wider.", "Without a U, the gap in r²SCAN of a compound with moments on an open d shell can be several times too narrow."]}, "run_times": {"this_property": ["Drawing of randomly displaced supercells: 1 s on 4 vCPUs (AMD EPYC).", "r²SCAN single point, 90 runs (spin-polarised): from 46 s (42 atoms, 24 k-points) to 5.2 min (70 atoms, 40 k-points) on 16 vCPUs (AMD EPYC), summing to 2.8 h.", "PBEsol+U single point, 5 runs (14 atoms, spin-polarised): from 7 s (16 k-points, light settings) to 16 s (5×5×5 k-mesh) on 4 vCPUs (AMD EPYC), summing to 50 s.", "PBEsol+U search for the lowest filling of the orbitals, 2 runs (14 atoms, 2×2×2 k-mesh, spin-polarised, light settings): 4 to 29 s each on 4 vCPUs (AMD EPYC).", "PBEsol+U relaxation (14 atoms, 3×3×3 k-mesh, spin-polarised, 5 steps): 18 s on 4 vCPUs (AMD EPYC).", "PBEsol+U single point with band energies (14 atoms, 5×5×5 k-mesh, bands at 39 k-points, spin-polarised): 11 s on 16 vCPUs (AMD EPYC).", "PBEsol+U single point with band energies (14 atoms, 5×5×5 k-mesh, bands at 3 k-points, spin-polarised): 17 s on 4 vCPUs (AMD EPYC).", "PBEsol+U DFPT permittivity and Born charges with their ground state (14 atoms, 4×4×4 k-mesh, further k-points of its own for the field's response, spin-polarised): 2.3 min on 16 vCPUs (AMD EPYC).", "phono3py and FourPhonon, phonon Boltzmann transport with three-phonon scattering and randomly sampled four-phonon processes, after a fit of force constants to given forces (14 atoms, 729 three-phonon q-points): 10 min on 16 vCPUs (AMD EPYC).", "Together these used 49 vCPU-hours."]}}